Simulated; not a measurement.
{"formula": "Bi(SH)S", "space_group": "Pnma", "property": "refractive index and optical absorption", "method": {"name": "r²SCAN+rVV10 by independent particles, moved to HSE06's gap, without excitons, local fields, phonons or spin–orbit coupling", "program": "dft", "known_error": "In our tests on 54 crystals with direct gaps over 1.2 eV, it missed the refractive index measured below the gap by 3% on average, while Abbe numbers were about a quarter too high, and absorption near the edge was often only half the measured."}, "notes": ["Local fields would lower the index and the absorption most for light polarised perpendicular to its chains. If p, d or f levels of Bi form a band edge, spin–orbit coupling mixes them, which can shrink the spread between polarisations.", "The onsets share the error of HSE06's gap. In our tests on 56 compounds of Tl, Pb or Bi, HSE06 without spin–orbit coupling missed the measured gap by 0.5 eV on average, and was usually too wide.", "Coordinates of k are in the reciprocal axes of the conventional cell.", "The remaining notes are on the crystal's structure and ground state.", "Without spin–orbit coupling, the gap in r²SCAN+rVV10 of a compound of Pb, Bi or Po can be far wider than the real one, as it is in PbTe and Bi₂Te₃.", "With spin–orbit coupling a gap in r²SCAN+rVV10 is usually too narrow, so it needn't be nearer the real one than the gap without."], "caution": "Some of these results are doubtful; see the notes after them.", "structure": {"cell": {"a": 7.361, "b": 4.002, "c": 11.406}, "sites": [["Bi", "4c", 0.1251, 0.25, 0.128], ["H", "4c", 0.422, 0.25, 0.858], ["S", "4c", 0.0479, 0.25, 0.7281], ["S", "4c", 0.3005, 0.25, 0.4652]], "relaxed_in": "r²SCAN+rVV10", "starting_structure": "a guess, made by putting other elements into another crystal's structure, and relaxing or resizing it with learned potentials"}, "values": {"refractive_index_at_long_wavelengths": 2.91, "electronic_permittivity": 8.49, "refractive_index_at_589_nm": 3.26, "refractive_index_at_589_nm_by_polarisation": {"along a": 3.03, "along b": 3.51, "along c": 3.21}, "birefringence_at_long_wavelengths": 0.34, "birefringence_at_589_nm": 0.485, "abbe_number": null, "onset_of_direct_absorption_at_1_per_μm_eV": 2.84, "onset_above_band_gap_eV": 0.33, "onset_of_direct_absorption_at_10_per_μm_eV": 3.03, "direct_absorption_at_589_nm_per_μm": 0, "efficiency_of_an_ideal_solar_cell_0.5_μm_thick_by_direct_absorption_percent": 5.5}, "ground_state": {"method": "r²SCAN+rVV10", "program": "dft", "energy_above_hull_meV_per_atom": 0, "magnetic_order": "none"}, "notes_on_the_results": {"notes": ["Every transition is moved up by 0.43 eV, which makes the least direct gap 2.84 eV, as in HSE06. The band gap in HSE06 is 2.51 eV, and without phonons nothing is absorbed between the two.", "The transition across r²SCAN+rVV10's least direct gap, at a point near k = (0.32, 0.25, 0), is allowed: its Kane energy 2|p|²/m is 2.98 eV, as a mean over polarisations (1.5 along a, 7.5 along b and 0.00 along c).", "Some polarisation reaches 1 per μm at 2.84 eV, and at 2.96 eV all of them do, a spread of 0.12 eV. By axis, it is first reached at 2.86 eV along a, 2.84 eV along b and 2.96 eV along c.", "Up to 10 eV, the mean ε₂, smoothed by 0.1 eV, has a peak of 21 at 4.3 eV.", "The mean index rises by 0.3559 from 656 to 486 nm, for an Abbe number of 6.3, which doesn't count, since with phonons the crystal would absorb some of that light across its indirect gap.", "Sunlight (AM1.5G) offers 6.0 mA/cm² above the band gap of 2.51 eV, of which a film 500 nm thick on a mirror, with no reflection at its front, absorbs 2.7 by direct transitions. With only the radiative loss of a perfect absorber with that gap, a film's efficiency would be 5.5%. With so indirect a gap a real film also absorbs with a phonon's help, as silicon does, and could be far more efficient.", "Spin–orbit coupling, which is left out, narrows the least direct gap by 0.84 eV, and may move the onsets by as much. The absorption at 589 nm could then be much stronger. A solar cell's efficiency could be far from this one."]}, "run_times": {"this_property": ["HSE06 single point with band energies (16 atoms, 30 k-points, bands at 8 k-points): 34 s on 16 vCPUs (Intel Xeon).", "r²SCAN+rVV10 single point with independent-particle optics (16 atoms, 48 k-points, 24-point k-mesh for the optics, 120 bands, k·p interpolation between the k-points): 39 s on 4 vCPUs (AMD EPYC).", "r²SCAN+rVV10 single point with independent-particle optics (16 atoms, 48 k-points, 1 k-point for the optics, 27 empty bands): 18 s on 4 vCPUs (AMD EPYC).", "Together these used 13 vCPU-minutes."]}}